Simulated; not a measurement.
{"formula": "C26H32N4O8Zn", "space_group": "P-1", "property": "refractive index and optical absorption", "method": {"name": "r²SCAN+rVV10 by independent particles, moved to HSE06's gap, without excitons, local fields, phonons or spin–orbit coupling", "program": "dft", "known_error": "In our tests on 54 crystals with direct gaps over 1.2 eV, it missed the refractive index measured below the gap by 3% on average, while Abbe numbers were about a quarter too high, and absorption near the edge was often only half the measured."}, "notes": ["Local fields would lower the index and the absorption most for light polarised perpendicular to its chains.", "The onsets share the error of HSE06's gap. In our tests on 150 semiconductors to which it gave 1 to 4 eV, HSE06 missed the measured gap by 0.3 eV on average, and was up to about 1 eV too narrow in ionic ones.", "Coordinates of k are in the reciprocal axes of the conventional cell.", "The remaining notes are on the crystal's structure and ground state.", "The gap in r²SCAN+rVV10 is typically 20 to 30% too narrow, by our tests."], "caution": "Some of these results are doubtful; see the notes after them.", "structure": {"cell": {"a": 8.346, "b": 8.918, "c": 9.899, "alpha": 67.62, "beta": 64.34, "gamma": 77.55}, "sites": [["N", "2i", 0.1267, 0.1559, 0.0273], ["N", "2i", 0.2562, 0.9481, 0.8419], ["H", "2i", 0.0164, 0.3804, 0.9312], ["H", "2i", 0.1029, 0.3761, 0.0679], ["H", "2i", 0.093, 0.4817, 0.3025], ["H", "2i", 0.1484, 0.8007, 0.7117], ["H", "2i", 0.1405, 0.085, 0.1318], ["H", "2i", 0.1417, 0.0734, 0.3505], ["H", "2i", 0.2114, 0.6004, 0.8026], ["H", "2i", 0.2646, 0.0114, 0.7287], ["H", "2i", 0.285, 0.2619, 0.7899], ["H", "2i", 0.2832, 0.7065, 0.9773], ["H", "2i", 0.349, 0.7527, 0.4164], ["H", "2i", 0.3938, 0.2283, 0.9187], ["H", "2i", 0.4266, 0.7536, 0.7744], ["H", "2i", 0.391, 0.9265, 0.9834], ["H", "2i", 0.4668, 0.2355, 0.5158], ["H", "2i", 0.5134, 0.0231, 0.7796], ["Zn", "1a", 0, 0, 0], ["C", "2i", 0.0275, 0.3088, 0.0445], ["C", "2i", 0.1271, 0.7899, 0.2813], ["C", "2i", 0.1578, 0.7168, 0.8229], ["C", "2i", 0.1863, 0.4847, 0.3505], ["C", "2i", 0.2164, 0.6319, 0.3517], ["C", "2i", 0.2448, 0.1802, 0.4238], ["C", "2i", 0.2739, 0.3427, 0.4156], ["C", "2i", 0.2916, 0.7749, 0.8565], ["C", "2i", 0.3025, 0.1765, 0.8971], ["C", "2i", 0.3348, 0.6357, 0.4149], ["C", "2i", 0.3795, 0.0125, 0.8738], ["C", "2i", 0.3973, 0.3491, 0.4731], ["C", "2i", 0.4325, 0.496, 0.4718], ["O", "2i", 0.0449, 0.7894, 0.2008], ["O", "2i", 0.1469, 0.9134, 0.3042], ["O", "2i", 0.1521, 0.186, 0.3418], ["O", "2i", 0.3039, 0.0532, 0.4968]], "relaxed_in": "r²SCAN+rVV10", "starting_structure": "a measured one from the Crystallography Open Database"}, "values": {"refractive_index_at_long_wavelengths": 1.71, "electronic_permittivity": 2.92, "refractive_index_at_589_nm": 1.75, "refractive_index_at_589_nm_by_polarisation": {"at 51° from c": 1.54, "at 28° from b": 1.82, "at 28° from a": 1.86}, "birefringence_at_long_wavelengths": 0.276, "birefringence_at_589_nm": 0.314, "abbe_number": 26, "onset_of_direct_absorption_at_1_per_μm_eV": 3.74, "onset_above_band_gap_eV": 0.39, "onset_of_direct_absorption_at_10_per_μm_eV": 4.54, "direct_absorption_at_589_nm_per_μm": 0, "efficiency_of_an_ideal_solar_cell_0.5_μm_thick_by_direct_absorption_percent": 0.6}, "ground_state": {"method": "r²SCAN+rVV10", "program": "dft", "energy_above_hull_meV_per_atom": 139, "magnetic_order": "none"}, "notes_on_the_results": {"notes": ["Every transition is moved up by 1.19 eV, which makes the least direct gap 3.41 eV, as in HSE06. The band gap in HSE06 is 3.35 eV, and without phonons nothing is absorbed between the two.", "The transition across r²SCAN+rVV10's least direct gap, at the zone-boundary point k = (0.5, 0.5, 0.5), is forbidden or nearly so: its Kane energy 2|p|²/m is under 0.01 eV. The first transition at that point whose mean Kane energy is 1 eV or more lies 1.18 eV higher.", "Direct absorption that is under 1 per μm, but can still matter in a thick piece, begins at the least direct gap of 3.41 eV.", "Some polarisation reaches 1 per μm at 3.43 eV, but from 3.80 to 4.33 eV none does, and only at 4.57 eV do they all. The first polarisation lies at 31° from c and the last at 42° from c, 45° apart. In between, the strongest absorption falls back to 0.00 per μm, at 4.26 eV.", "Up to 10 eV, the mean ε₂, smoothed, has peaks of 1.7 at 4.7 eV, 2.6 at 5.1 eV, 2.2 at 5.6 eV and 2.8 at 6.3 eV.", "A weaker band lies below the main absorption, and the onset at 1 per μm may be either's.", "The remaining notes are on the crystal's structure and ground state.", "Its volume ends 6% smaller than in the measured structure from which it began. The calculation leaves out thermal and zero-point expansion."]}, "run_times": {"this_property": ["HSE06 single point with band energies (71 atoms, 18 k-points, bands at 6 k-points): 41 s on 32 vCPUs (AMD EPYC).", "r²SCAN+rVV10 single point with independent-particle optics, 2 runs (71 atoms, 36 k-points): 44 s (1 k-point for the optics, 89 empty bands) and 11 min (158 empty bands) on 16 vCPUs (AMD EPYC).", "Together these used 3.5 vCPU-hours."]}}